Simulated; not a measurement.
{"series": "Binding of C₂H₄NO₂⁻, to give La(III) with n × glycinate, at a net charge of +3 − n", "what_changes": "the number of ligands, n", "about": "These values are gathered from the members' own records, and the series may have further members that aren't given here. A pair of members is compared in the methods that have both. The methods disagree on it if two put it in opposite orders, each by more than any stated margin, and it's otherwise too close to tell if one is within that margin. Signs are counted likewise. A percentage is null where the mean size is within the margin. Agreement between methods doesn't show that they're right.", "quantities": [{"quantity": "log₁₀ K of binding, with 12 outer waters", "methods_and_checks": ["Single points in def2-TZVPD and SMD water, with any CCSD(T) in a local approximation (DLPNO) and near its basis limit, on B3LYP-D4's structures and vibrations of the lowest forms that a learned potential proposed, at 25 °C. Any CCSD(T) has ωB97M-V's outer waters. All methods share their arrangements, which scatter by about 6 kJ/mol a solute, so small differences between members may be chance. Against 553 binding constants that were measured, or follow from measured constants, ωB97M-V's values with 12 outer waters were 2.5 powers of ten off on average (50% of their mean size), with a mean error of +1.8. The other methods' average misses were: PBE0-D3(BJ) 3.3, r²SCAN-D4 2.9, CCSD(T) 2.5 (on 131). Between like-charged cases that differ only in the ion or the ligand, the 2741 changes were off by 67% of their measured mean size, and 92% of the 1754 of a power of ten or more had the right sign. Within one oxidation state, the 2708 changes were off by 67% of their measured mean size, and 92% of the 1736 of a power of ten or more had the right sign. The check of ωB97M-V, whose marks were 2 powers of ten, 50% and 85%, was missed."], "members": [{"member": "n = 1", "note": "[La(H₂O)₉]³⁺ + C₂H₄NO₂⁻ ⇌ [La(C₂H₄NO₂)(H₂O)₈]²⁺ + H₂O.", "ωB97M-V": 2.5, "PBE0-D3(BJ)": 3.0, "r²SCAN-D4": 2.7}, {"member": "n = 2", "note": "[La(C₂H₄NO₂)(H₂O)₈]²⁺ + C₂H₄NO₂⁻ ⇌ [La(C₂H₄NO₂)₂(H₂O)₅]⁺ + 3 H₂O.", "ωB97M-V": 2.5, "PBE0-D3(BJ)": 4.5, "r²SCAN-D4": 1.5}], "agreement": {"margin": 0.5, "all methods": {"on_each_member's_sign": {"agree": 2, "disagree": 0}, "on_each_pair's_order": {"agree": 0, "disagree": 1}}, "PBE0-D3(BJ) against ωB97M-V": {"on_each_member's_sign": {"agree": 2, "disagree": 0}, "on_each_pair's_order": {"agree": 0, "disagree": 0, "too_close_to_tell": 1}, "mean_difference": 1.25, "mean_absolute_difference_as_percent_of_the_mean_size": 50.0, "mean_absolute_difference_in_changes_between_members_as_percent_of_their_mean_size": null}, "r²SCAN-D4 against ωB97M-V": {"on_each_member's_sign": {"agree": 2, "disagree": 0}, "on_each_pair's_order": {"agree": 0, "disagree": 0, "too_close_to_tell": 1}, "mean_difference": -0.4, "mean_absolute_difference_as_percent_of_the_mean_size": 24.0, "mean_absolute_difference_in_changes_between_members_as_percent_of_their_mean_size": null}}}, {"quantity": "log₁₀ K of binding, with no outer waters", "methods_and_checks": ["Single points in def2-TZVPD and SMD water, with any CCSD(T) in a local approximation (DLPNO) and near its basis limit, on B3LYP-D4's structures and vibrations of the lowest forms that a learned potential proposed, at 25 °C. Each species' form was chosen by ωB97M-V, allowing for outer waters, and so needn't be its lowest without them, or in another method. Against 553 binding constants that were measured, or follow from measured constants, ωB97M-V's values with no outer waters were 9.3 powers of ten off on average (185% of their mean size), with a mean error of +9.3. The other methods' average misses were: PBE0-D3(BJ) 10.0, r²SCAN-D4 10.1, LC-ωPBE-D3(BJ) 10.4, CCSD(T) 9.1 (on 188). Between like-charged cases that differ only in the ion or the ligand, the 2741 changes were off by 121% of their measured mean size, and 93% of the 1754 of a power of ten or more had the right sign. Within one oxidation state, the 2708 changes were off by 120% of their measured mean size, and 93% of the 1736 of a power of ten or more had the right sign. The check of ωB97M-V, whose marks were 2 powers of ten, 50% and 85%, was missed."], "members": [{"member": "n = 1", "note": "[La(H₂O)₉]³⁺ + C₂H₄NO₂⁻ ⇌ [La(C₂H₄NO₂)(H₂O)₈]²⁺ + H₂O.", "ωB97M-V": 5.2, "PBE0-D3(BJ)": 6.4, "r²SCAN-D4": 6.5, "LC-ωPBE-D3(BJ)": 5.3}, {"member": "n = 2", "note": "[La(C₂H₄NO₂)(H₂O)₈]²⁺ + C₂H₄NO₂⁻ ⇌ [La(C₂H₄NO₂)₂(H₂O)₅]⁺ + 3 H₂O.", "ωB97M-V": 9.4, "PBE0-D3(BJ)": 9.2, "r²SCAN-D4": 7.8, "LC-ωPBE-D3(BJ)": 11.2}], "agreement": {"margin": 0.5, "all methods": {"on_each_member's_sign": {"agree": 2, "disagree": 0}, "on_each_pair's_order": {"agree": 1, "disagree": 0}}, "PBE0-D3(BJ) against ωB97M-V": {"on_each_member's_sign": {"agree": 2, "disagree": 0}, "on_each_pair's_order": {"agree": 1, "disagree": 0}, "mean_difference": 0.5, "mean_absolute_difference_as_percent_of_the_mean_size": 9.6, "mean_absolute_difference_in_changes_between_members_as_percent_of_their_mean_size": 33.3}, "r²SCAN-D4 against ωB97M-V": {"on_each_member's_sign": {"agree": 2, "disagree": 0}, "on_each_pair's_order": {"agree": 1, "disagree": 0}, "mean_difference": -0.15, "mean_absolute_difference_as_percent_of_the_mean_size": 19.9, "mean_absolute_difference_in_changes_between_members_as_percent_of_their_mean_size": 69.0}, "LC-ωPBE-D3(BJ) against ωB97M-V": {"on_each_member's_sign": {"agree": 2, "disagree": 0}, "on_each_pair's_order": {"agree": 1, "disagree": 0}, "mean_difference": 0.95, "mean_absolute_difference_as_percent_of_the_mean_size": 13.0, "mean_absolute_difference_in_changes_between_members_as_percent_of_their_mean_size": 40.5}}}, {"quantity": "the product's shortest bond from the centre to that ligand, in Å", "methods_and_checks": ["B3LYP-D4 in C-PCM water, with no outer waters. Each species' form was chosen by ωB97M-V, allowing for outer waters, and so needn't be its lowest without them, or in another method."], "members": [{"member": "n = 1", "note": "In [La(C₂H₄NO₂)(H₂O)₈]²⁺.", "B3LYP-D4": 2.643}, {"member": "n = 2", "note": "In [La(C₂H₄NO₂)₂(H₂O)₅]⁺.", "B3LYP-D4": 2.528}]}]}